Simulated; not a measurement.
{"formula": "C6H8Br2O2S", "space_group": "P-1", "property": "orbital make-up of the electronic states", "method": {"name": "r²SCAN+rVV10, with Löwdin's projections of the states", "program": "our DFT code", "known_error": "In our tests on 61 crystals, our DFT code and VASP agreed within 0.05 eV on a centre and 1 point on a share nine times in ten, but another choice of orbitals often changes a share by 10 to 60% of itself, and typically moves a centre by 0.1 eV, or by 0.3 for an early metal's d and 0.7 for a metal's p."}, "notes": ["Our DFT code projects the states on free atoms' orbitals, made orthogonal by Löwdin's method, and our own script averages over energy, so counts and shares are approximate.", "A shell's centre is the mean energy of the middle 80% of its filled states, over all its element's atoms, and its marks are the means around their 10% and 90% points. Its count includes its share of the bonds, so a formally empty shell has one too.", "Energies are from the valence-band top, and states are counted down to −12 eV. A shell may have gaps between its marks, so its centre is a mean and needn't be a level. Weight in a distant band can pull a mark far out, and the centre too.", "The shares of the highest filled and the lowest empty state are means over any states that are degenerate with them. Those within 0.3 eV can differ, since a flatter band nearby can outweigh that state.", "The rest of the states lies in shells that aren't named, such as most elements' outer s, or in no orbital, as between the atoms.", "These states are calculated without spin–orbit coupling, which would split Br 4p.", "The remaining notes are on the crystal's structure and ground state.", "In a crystal of molecules, the gap in r²SCAN+rVV10 was typically 35 to 45% narrower than by G₀W₀ in our tests."], "caution": "Some of these results are doubtful; see the notes after them.", "values": {"filled_shells": {"C 2p": {"electrons_per_atom": 2.9, "centre_eV": -4.84, "lower_mark_eV": -8.5, "upper_mark_eV": -1.2}, "H 1s": {"electrons_per_atom": 0.7, "centre_eV": -5.65, "lower_mark_eV": -10.4, "upper_mark_eV": -2.2}, "O 2p": {"electrons_per_atom": 4.8, "centre_eV": -3.04, "lower_mark_eV": -6.5, "upper_mark_eV": -1.3}, "S 3p": {"electrons_per_atom": 1.7, "centre_eV": -6.33, "lower_mark_eV": -9.2, "upper_mark_eV": -4.6}, "Br 4p": {"electrons_per_atom": 5.1, "centre_eV": -1.48, "lower_mark_eV": -4.3, "upper_mark_eV": -0.5}}, "shares_within_0.3_eV_of_the_valence_band_top_percent": {"C 2p": 50, "Br 4p": 40, "H 1s": 7, "O 2p": 1, "the rest": 1}, "shares_within_0.3_eV_of_the_conduction_band_bottom_percent": {"C 2p": 55, "Br 4p": 27, "H 1s": 5, "S 3p": 1, "O 2p": 1, "the rest": 12}, "shares_of_the_highest_filled_state_percent": {"C 2p": 56, "Br 4p": 34, "H 1s": 8, "O 2p": 1, "the rest": 1}, "shares_of_the_lowest_empty_state_percent": {"C 2p": 57, "Br 4p": 26, "H 1s": 5, "S 3p": 1, "the rest": 12}}, "structure": {"cell": {"a": 9.296, "b": 9.555, "c": 12.387, "alpha": 70.11, "beta": 73.65, "gamma": 62.06}, "sites": [["C", "2i", 0.0057, 0.2623, 0.2542], ["C", "2i", 0.0204, 0.2562, 0.3733], ["C", "2i", 0.1204, 0.6364, 0.5603], ["C", "2i", 0.1481, 0.7722, 0.0945], ["C", "2i", 0.1684, 0.1546, 0.408], ["C", "2i", 0.2115, 0.1242, 0.5216], ["C", "2i", 0.2979, 0.0718, 0.3188], ["C", "2i", 0.3166, 0.7708, 0.0521], ["C", "2i", 0.3422, 0.8895, 0.9448], ["C", "2i", 0.3697, 0.573, 0.2353], ["C", "2i", 0.3935, 0.3658, 0.9032], ["C", "2i", 0.4312, 0.6646, 0.1219], ["H", "2i", 0.0189, 0.3683, 0.1894], ["H", "2i", 0.0627, 0.8753, 0.1326], ["H", "2i", 0.1001, 0.6467, 0.4753], ["H", "2i", 0.1064, 0.7451, 0.7495], ["H", "2i", 0.095, 0.7658, 0.0288], ["H", "2i", 0.1086, 0.1713, 0.5867], ["H", "2i", 0.1642, 0.5097, 0.6097], ["H", "2i", 0.2898, -0.0033, 0.5547], ["H", "2i", 0.2512, 1.0133, 0.9453], ["H", "2i", 0.3146, 0.4961, 0.8857], ["H", "2i", 0.3404, 0.6313, 0.3056], ["H", "2i", 0.3769, 0.9443, 0.3527], ["H", "2i", 0.3732, 0.1394, 0.2692], ["H", "2i", 0.354, 0.3035, 0.989], ["H", "2i", 0.4515, 0.4439, 0.2608], ["H", "2i", 0.4648, 0.887, 0.9238], ["O", "2i", 0.0533, 0.6119, 0.3066], ["O", "2i", 0.1318, 0.9458, 0.2696], ["O", "2i", 0.2243, 0.4554, 0.1573], ["O", "2i", 0.254, 0.1102, 0.1029], ["S", "2i", 0.1787, 0.082, 0.2232], ["S", "2i", 0.1829, 0.5878, 0.2085], ["Br", "2i", 0.308, 0.8514, 0.8067], ["Br", "2i", 0.3129, 0.6892, 0.5324], ["Br", "2i", 0.342, 0.2886, 0.7939], ["Br", "2i", 0.3546, 0.2375, 0.5033]], "relaxed_in": "r²SCAN+rVV10", "starting_structure": "a measured one from the Crystallography Open Database"}, "ground_state": {"method": "r²SCAN+rVV10", "program": "our DFT code", "energy_above_hull_meV_per_atom": 232, "magnetic_order": "none"}, "notes_on_the_results": {"notes": ["What a shell has below the lowest energy that is counted, as in the 2s bands of N, O and F, is left out, so its count can be short. That limit may run through a band here, so the marks and centres of H 1s may depend on it."]}, "run_times": {"this_property": ["Our DFT code, r²SCAN+rVV10 single point with density of states (76 atoms, 3×3×3 k-mesh, 245-point k-mesh for the density of states): 6.3 min on 16 vCPUs (Intel Xeon)."]}}